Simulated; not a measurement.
{"formula": "C2H8Li2N10O3", "space_group": "P-1", "property": "orbital make-up of the electronic states", "method": {"name": "r²SCAN+rVV10, with Löwdin's projections of the states", "program": "our DFT code", "known_error": "In our tests on 61 crystals, our DFT code and VASP agreed within 0.05 eV on a centre and 1 point on a share nine times in ten, but another choice of orbitals often changes a share by 10 to 60% of itself, and typically moves a centre by 0.1 eV, or by 0.3 for an early metal's d and 0.7 for a metal's p."}, "notes": ["Our DFT code projects the states on free atoms' orbitals, made orthogonal by Löwdin's method, and our own script averages over energy, so counts and shares are approximate.", "A shell's centre is the mean energy of the middle 80% of its filled states, over all its element's atoms, and its marks are the means around their 10% and 90% points. Its count includes its share of the bonds, so a formally empty shell has one too.", "Energies are from the valence-band top, and states are counted down to −12 eV. A shell may have gaps between its marks, so its centre is a mean and needn't be a level. Weight in a distant band can pull a mark far out, and the centre too.", "The shares of the highest filled and the lowest empty state are means over any states that are degenerate with them. Those within 0.3 eV can differ, since a flatter band nearby can outweigh that state.", "The rest of the states lies in shells that aren't named, such as most elements' outer s, or in no orbital, as between the atoms. Most metals' empty p shells aren't projected on, so their neighbours' counts and shares take in part of that weight.", "The remaining notes are on the crystal's structure and ground state.", "The gap in r²SCAN+rVV10 is typically 20 to 30% too narrow, by our tests."], "caution": "Some of these results are doubtful; see the notes after them.", "values": {"filled_shells": {"C 2p": {"electrons_per_atom": 2.1, "centre_eV": -6.42, "lower_mark_eV": -11.2, "upper_mark_eV": -1.6}, "O 2p": {"electrons_per_atom": 5.1, "centre_eV": -4.43, "lower_mark_eV": -8.1, "upper_mark_eV": -1.9}, "N 2p": {"electrons_per_atom": 3.4, "centre_eV": -4.54, "lower_mark_eV": -10.2, "upper_mark_eV": -1.1}, "H 1s": {"electrons_per_atom": 0.4, "centre_eV": -7.61, "lower_mark_eV": -9.5, "upper_mark_eV": -3.9}}, "shares_within_0.3_eV_of_the_valence_band_top_percent": {"N 2p": 86, "C 2p": 6, "H 1s": 3, "O 2p": 1, "the rest": 4}, "shares_within_0.3_eV_of_the_conduction_band_bottom_percent": {"N 2p": 91, "H 1s": 2, "C 2p": 1, "O 2p": 1, "the rest": 6}, "shares_of_the_highest_filled_state_percent": {"N 2p": 84, "C 2p": 8, "H 1s": 3, "O 2p": 1, "the rest": 4}, "shares_of_the_lowest_empty_state_percent": {"N 2p": 92, "H 1s": 2, "the rest": 6}}, "structure": {"cell": {"a": 6.665, "b": 7.668, "c": 9.929, "alpha": 83.77, "beta": 75.39, "gamma": 66.39}, "sites": [["Li", "2i", 0.0121, 0.361, 0.4263], ["Li", "2i", 0.071, 0.8625, 0.1663], ["C", "2i", 0.2975, 0.1493, 0.1122], ["C", "2i", 0.3192, 0.9457, 0.439], ["O", "2i", 0.1404, 0.5644, 0.7209], ["O", "2i", 0.2213, 0.488, 0.4188], ["O", "2i", 0.321, 0.6122, 0.1452], ["N", "2i", 0.1206, 0.1645, 0.9586], ["N", "2i", 0.1362, 0.0469, 0.6412], ["N", "2i", 0.1587, 0.0993, 0.5068], ["N", "2i", 0.1786, 0.067, 0.0734], ["N", "2i", 0.1996, 0.297, 0.9312], ["N", "2i", 0.2754, 0.8709, 0.6521], ["N", "2i", 0.3155, 0.2923, 0.0258], ["N", "2i", 0.3805, 0.1052, 0.229], ["N", "2i", 0.3922, 0.9326, 0.2958], ["N", "2i", 0.3958, 0.8021, 0.5252], ["H", "2i", 0.1513, 0.4771, 0.8014], ["H", "2i", 0.1977, 0.6582, 0.7341], ["H", "2i", 0.2752, 0.5398, 0.3295], ["H", "2i", 0.3113, 0.5099, 0.0987], ["H", "2i", 0.3568, 0.4, 0.4507], ["H", "2i", 0.4463, 0.6407, 0.0861], ["H", "2i", 0.5074, 0.1458, 0.2328], ["H", "2i", 0.4563, 0.1765, 0.7358]], "relaxed_in": "r²SCAN+rVV10", "starting_structure": "a measured one from the Crystallography Open Database"}, "ground_state": {"method": "r²SCAN+rVV10", "program": "our DFT code", "energy_above_hull_meV_per_atom": 210, "magnetic_order": "none"}, "notes_on_the_results": {"notes": ["What a shell has below the lowest energy that is counted, as in the 2s bands of N, O and F, is left out, so its count can be short. That limit may run through a band here, so the marks and centres of C 2p and N 2p may depend on it."]}, "run_times": {"this_property": ["Our DFT code, r²SCAN+rVV10 single point with density of states (50 atoms, 60 k-points, 480-point k-mesh for the density of states): 92 s on 16 vCPUs (AMD EPYC)."]}}